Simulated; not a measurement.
{"formula": "Pd2Pt8Ga", "space_group": "C2/m", "property": "relaxed structure and formation energy", "method": {"name": "r²SCAN", "program": "our DFT code", "known_error": "On alloys and other crystals with few anions or none in our tests, it missed measured formation enthalpies by 0.05 eV per atom and volumes by 1.5% on average. Its competing phases and elements may have used any of our builds. Put on one zero, their energies agreed within 0.13 meV per atom in nine of ten, but about one magnetic run in fifty ended in another state."}, "notes": ["A learned potential took the relaxation's first steps, and DFT finished it. No distortion of lower symmetry was looked for, except any that an order of spins or orbitals brings, so the crystal may be unstable against one.", "The values with spin–orbit coupling rest on a further run, with no atom moved. All the others leave it out. In our tests on six compounds, our DFT code and VASP differed by 0.01 eV per atom on average in the coupling's effect on the formation energy.", "The hull is built from a list of measured and predicted phases of these elements, in the same method. Most of those were relaxed by a learned potential and then loosely by DFT, which in a few left the potential's cell as it was.", "In our tests the cohesive energies of 22 transition metals missed by 0.4 eV per atom on average, and a compound carries its elements' errors in proportion.", "The states at the Fermi level are averaged over about 0.1 eV.", "A label such as Pt1 counts that element's sites, in the structure's order.", "The formation energy is relative to fcc Pd (ferromagnetic in r²SCAN, unlike the real metal; the moments lower that metal by about 10 meV per Pd atom), fcc Pt and α-Ga.", "Our list of phases has no other structure of this formula, so none was compared."], "structure": {"cell": {"a": 14.147, "b": 3.926, "c": 6.202, "beta": 105.49}, "sites": [["Pd", "4i", 0.276, 0, 0.3675], ["Pt", "4i", 0.0897, 0, 0.4379], ["Pt", "4i", 0.18, 0, 0.9106], ["Pt", "4i", 0.367, 0, 0.8269], ["Pt", "4i", 0.4545, 0, 0.2749], ["Ga", "2a", 0, 0, 0]], "relaxed_in": "r²SCAN", "before_relaxation": {"source": "a calculated one from the Alexandria database", "space_group": "C2/m", "cell": {"a": 14.267, "b": 3.961, "c": 6.256, "beta": 105.46}, "sites": [["Pd", "4i", 0.2757, 0, 0.3671], ["Pt", "4i", 0.0898, 0, 0.4398], ["Pt", "4i", 0.18, 0, 0.9103], ["Pt", "4i", 0.3667, 0, 0.8264], ["Pt", "4i", 0.4547, 0, 0.2744], ["Ga", "2a", 0, 0, 0]]}}, "values": {"formation_energy_eV_per_atom": -0.181, "energy_above_hull_meV_per_atom": 14, "cohesive_energy_eV_per_atom": 5.32, "band_gap_eV": 0.0, "states_at_fermi_level_per_eV_per_atom": 1.07, "unenhanced_sommerfeld_coefficient_mJ_per_K2_per_mol_of_atoms": 2.52, "density_g_per_cm3": 18.44, "volume_Å3_per_atom": 15.09, "magnetic_order": "none", "formation_energy_with_spin_orbit_eV_per_atom": -0.17, "band_gap_with_spin_orbit_eV": 0.0, "states_at_fermi_level_with_spin_orbit_per_eV_per_atom": 1.07, "dimensions_of_bonding": 3, "is_polar": false, "nearest_neighbours_Å": {"Pt–Ga": 2.67, "Pt–Pt": 2.72, "Pd–Pt": 2.74}, "neighbours": {"Pd": "10 Pt at 2.74 to 2.85 Å and 2 Pd at 2.78 Å [cuboctahedron]", "Pt1": "1 Ga at 2.67 Å, 8 Pt at 2.73 to 2.87 Å and 3 Pd (2 at 2.77 and 1 at 2.78 Å) [cuboctahedron]", "Pt2": "8 Pt at 2.74 to 2.87 Å, 1 Ga at 2.75 Å and 3 Pd (2 at 2.79 and 1 at 2.80 Å) [cuboctahedron]", "Pt3": "7 Pt at 2.72 to 2.83 Å, 2 Ga at 2.73 Å and 3 Pd (1 at 2.80 and 2 at 2.85 Å) [cuboctahedron]", "Pt4": "9 Pt at 2.72 to 2.83 Å, 1 Pd at 2.74 Å and 2 Ga at 2.79 Å [cuboctahedron]", "Ga": "12 Pt at 2.67 to 2.79 Å [cuboctahedron]"}, "shortest_distances_of_other_pairs_Å": {"Ga–Ga": 3.93, "Pd–Ga": 3.96}, "lowest_mixture_of_other_formulas": [{"formula": "PdPt3", "space_group": "Cmmm", "share_of_atoms": 0.455, "formation_energy_eV_per_atom": -0.03, "structure_is_from": "Alexandria"}, {"formula": "Pt3Ga", "space_group": "P4/mbm", "share_of_atoms": 0.364, "formation_energy_eV_per_atom": -0.48, "structure_is_from": "the Materials Project"}, {"formula": "Pd3Pt5", "space_group": "R-3m", "share_of_atoms": 0.182, "formation_energy_eV_per_atom": -0.036, "structure_is_from": "Alexandria"}], "energy_above_that_mixture_meV_per_atom": 14}, "notes_on_the_results": {"notes": ["The relaxed crystal is itself among the listed phases, one from Alexandria.", "No lower state came from starting with parallel or opposed spins."]}, "run_times": {"relaxation_and_ground_state": ["The learned potential PET-MAD, first guess at the structure, which DFT may not use (11 atoms): 16 s on 4 vCPUs (AMD EPYC).", "Our DFT code, r²SCAN single point, 2 runs (11 atoms): 14 s (200 k-points, light settings) and 23 s (72 k-points, spin-polarised) on 4 vCPUs.", "Our DFT code, r²SCAN single point, 21 runs (11 atoms): from 8 s to 19 s (both of those: 200 k-points, spin-polarised, light settings) on 16 vCPUs (AMD EPYC), summing to 4.6 min.", "Our DFT code, r²SCAN relaxation, 2 runs (11 atoms): 15 s (240 k-points, 6 steps) and 23 s (600 k-points, 4 steps) on 16 vCPUs (AMD EPYC).", "Our DFT code, r²SCAN single point with band energies (11 atoms, 315 k-points, bands at 383 k-points): 16 s on 16 vCPUs (AMD EPYC).", "Our DFT code, r²SCAN single point with density of states (11 atoms, 135 k-points, 1,080-point k-mesh for the density of states): 13 s on 16 vCPUs (AMD EPYC).", "Our DFT code, r²SCAN+SOC single point with density of states (11 atoms, 135 k-points, 1,080-point k-mesh for the density of states): 65 s on 16 vCPUs (AMD EPYC).", "Together these used 1.9 vCPU-hours."]}}